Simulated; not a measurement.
{"formula": "Ag2NiRhF8", "space_group": "P2/m", "property": "plasma frequency and Fermi velocity", "method": {"name": "r²SCAN+U (U = 2.4 eV on Ni)", "program": "The DFT code and BoltzTraP2 26.3.1", "known_error": "In our tests on 28 metals, its plasma frequencies missed the measured ones by 13% in the median and were mostly too high, most of all in the magnets Fe and FeSn, at 1.7 and 2.6 times the measured."}, "notes": ["BoltzTraP2 interpolated the bands from 935 irreducible k-points. The sums over the Fermi surface are at 300 K, without spin–orbit coupling. The plasma frequency is Drude's, unscreened. All electrons are taken to have one mean free path λ, which isn't calculated. Correlations that make electrons heavier are left out.", "These figures depend on the U, and this method can leave a real Mott insulator metallic.", "These are the figures of the magnetic order that is given, and can change much with that order.", "The remaining notes are on the crystal's structure and ground state.", "r²SCAN+U can choose the wrong magnetic order, or give one to a crystal that really has none."], "caution": "Some of these results are doubtful; see the notes after them.", "values": {"plasma_frequency_eV": 0.64, "rms_fermi_velocity_1e5_m_per_s": 1.17, "resistivity_times_mean_free_path_1e-16_ohm_m2": 158, "lowest_plasma_frequency_eV": 0.3, "highest_plasma_frequency_eV": 0.85, "resistivity_times_mean_free_path_along_best_axis_1e-16_ohm_m2": 92.4, "resistivity_times_mean_free_path_along_worst_axis_1e-16_ohm_m2": 591, "spin_polarisation_of_current_percent": 100}, "structure": {"cell": {"a": 5.046, "b": 6.337, "c": 5.2, "beta": 93.19}, "sites": [["Ag", "2i", 0, 0.2412, 0], ["Ni", "1g", 0.5, 0, 0.5], ["Rh", "1h", 0.5, 0.5, 0.5], ["F", "2m", 0.2605, 0, 0.1993], ["F", "2n", 0.25, 0.5, 0.1967], ["F", "4o", 0.3049, 0.2586, 0.6419]], "relaxed_in": "r²SCAN+U (U = 2.4 eV on Ni)", "starting_structure": "a calculated one from the Alexandria database"}, "ground_state": {"method": "r²SCAN+U", "program": "dft", "energy_above_hull_meV_per_atom": 40, "magnetic_order": "ferromagnetic", "kind_of_order_is_decided_in_this_method": false}, "notes_on_the_results": {"notes": ["The plasma frequency is 0.85 eV along [101], 0.66 along b and 0.30 at 3° from [10−1], with a root mean square of 0.64.", "The resistivity times λ is 92.4 × 10⁻¹⁶ Ω m² at 2° from [101], 154 along b and 591 at 3° from [10−1], with a harmonic mean of 158.", "The mean plasma frequency is 0.64 eV for the majority spin and 0.01 eV for the minority spin, which add in squares. In these sums the two spins have 0.16 and 0.00 states per eV and atom. With one relaxation time, the current's spin polarisation is 100%, in favour of the majority spin.", "In this method it has few carriers, whose number rests on a slight overlap of the bands, so these figures are only rough.", "The remaining notes are on the crystal's structure and ground state.", "The magnetic order is undecided, since the lowest states are too close to rank with confidence.", "The crystal comes out as a metal with its U, which suits insulators: a U favours moments, and an order of charges or orbitals that would open a gap can be missed."]}, "run_times": {"this_property": ["r²SCAN+U single point with band energies, 6 runs (12 atoms, 560 k-points, spin-polarised): from 28 s (bands at 138 k-points) to 50 s (bands at 467 k-points) on 16 vCPUs (AMD EPYC), summing to 3.7 min.", "BoltzTraP2, band interpolation and Boltzmann transport, 3 runs (12 atoms, 8 bands): from 3 s (138 irreducible k-points) to 6 s (935 irreducible k-points) on 4 vCPUs (Intel Xeon), summing to 14 s.", "Together these used 60 vCPU-minutes."]}}